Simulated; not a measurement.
{"formula": "CsBi4F13", "space_group": "I-4", "property": "effective masses", "method": {"name": "r²SCAN without spin–orbit coupling or phonons, as the bare bands' conductivity masses, averaged over each edge's carriers at 300 K", "program": "The DFT code and BoltzTraP2 26.3.1"}, "notes": ["A carrier's mass is the harmonic mean over directions.", "The distance to the next band is the least at one k-point, among the states within 0.1 eV of the edge.", "Spin–orbit coupling on its heavy atoms can change the masses markedly.", "Coordinates of k are in the reciprocal axes of the conventional cell.", "The remaining notes are on the crystal's structure and ground state.", "Without spin–orbit coupling, the gap in r²SCAN of a compound of Pb, Bi or Po can be far wider than the real one, as it is in PbTe and Bi₂Te₃.", "With spin–orbit coupling a gap in r²SCAN is usually too narrow, so it needn't be nearer the real one than the gap without."], "caution": "Some of these results are doubtful; see the notes after them.", "values": {"electron_mass_mₑ": 2.0, "electron_masses_by_direction_mₑ": {"in the ab plane": 4.3, "along c": 0.98}, "electron_density_of_states_mass_mₑ": 4.0, "effective_density_of_conduction_states_at_300_K_per_cm3": 2e+20, "conduction_bottom_at": "near k = (0, 0, 0.58)", "distance_to_the_next_conduction_band_eV": 0.35, "hole_mass_mₑ": 7.7, "hole_masses_by_direction_mₑ": {"in the ab plane": 11, "along c": 4.7}, "hole_density_of_states_mass_mₑ": 11, "effective_density_of_valence_states_at_300_K_per_cm3": 9.4e+20, "valence_top_at": "near k = (0.25, 0.25, 0)", "distance_to_the_next_valence_band_eV": 0.09}, "structure": {"cell": {"a": 9.289, "c": 6.562}, "sites": [["Cs", "2a", 0, 0, 0], ["Bi", "8g", 0.0429, 0.3049, 0.5013], ["F", "2c", 0, 0.5, 0.25], ["F", "8g", 0.0588, 0.3595, 0.8926], ["F", "8g", 0.0942, 0.8536, 0.6472], ["F", "8g", 0.1171, 0.7528, 0.2769]], "relaxed_in": "r²SCAN", "starting_structure": "a guess, made by putting other elements into another crystal's structure, and relaxing or resizing it with learned potentials"}, "ground_state": {"method": "r²SCAN", "program": "dft", "energy_above_hull_meV_per_atom": 12, "magnetic_order": "none"}, "notes_on_the_results": {"notes": ["HSE06 puts the valence top at Γ, so the holes' masses may differ from these."], "on_the_method": {"known_error": "We have no test on bands as narrow as its holes', whose masses depend strongly on the functional, and whose real carriers often hop as small polarons."}}, "run_times": {"this_property": ["r²SCAN single point with band energies, 5 runs (18 atoms, 32 k-points): from 12 s (bands at 42 k-points) to 62 s (bands at 275 k-points) on 16 vCPUs (Intel Xeon), summing to 3.9 min.", "r²SCAN single point with band energies (18 atoms, 32 k-points, bands at 2 k-points): 13 s on 4 vCPUs (Intel Xeon).", "BoltzTraP2, band interpolation and Boltzmann transport (18 atoms, 6 bands, 533 irreducible k-points): 5 s on 4 vCPUs (AMD EPYC).", "Together these used 63 vCPU-minutes."]}}